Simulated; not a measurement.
{"formula": "EuAu2Al2", "space_group": "P4/nmm", "property": "orbital make-up of the electronic states", "method": {"name": "r²SCAN, with Löwdin's projections of the states", "program": "our DFT code", "known_error": "In our tests on 61 crystals, our DFT code and VASP agreed within 0.05 eV on a centre and 1 point on a share nine times in ten, but another choice of orbitals often changes a share by 10 to 60% of itself, and typically moves a centre by 0.1 eV, or by 0.3 for an early metal's d and 0.7 for a metal's p."}, "notes": ["Our DFT code projects the states on free atoms' orbitals, made orthogonal by Löwdin's method, and our own script averages over energy, so counts and shares are approximate.", "A shell's centre is the mean energy of the middle 80% of its filled states, over all its element's atoms, and its marks are the means around their 10% and 90% points. Its count includes its share of the bonds, so a formally empty shell has one too.", "Energies are from the Fermi level, and states are counted down to −12 eV, or −17 for Eu 5d and Al 3p. A shell may have gaps between its marks, so its centre is a mean and needn't be a level. Weight in a distant band can pull a mark far out, and the centre too.", "Densities of states are of both spins, and are converged to about 5%, except beside narrow peaks and in dips. Those at the Fermi level are averaged over about 0.1 eV, so beside a steep edge they take in its tail.", "The rest of the states lies in shells that aren't named, such as most elements' outer s, or in no orbital, as between the atoms. Most metals' empty p shells aren't projected on, so their neighbours' counts and shares take in part of that weight.", "The d shell of Eu is wide enough to take in part of the neighbours' states, so its weight in the filled states and at the Fermi level can be too high.", "These states are calculated without spin–orbit coupling, which would split Au 5d and Eu 4f.", "The remaining notes are on the crystal's structure and ground state.", "r²SCAN puts Eu's filled 4f levels too high, which narrows the gap of a compound of divalent Eu or closes it, and its volume can be 5% too small.", "r²SCAN can choose the wrong magnetic order in a metal."], "caution": "The crystal's structure or ground state is in some doubt; see the notes after the results.", "values": {"filled_shells": {"Eu 5d": {"electrons_per_atom": 1.8, "centre_eV": -2.85, "lower_mark_eV": -7.2, "upper_mark_eV": -0.3}, "Eu 4f": {"electrons_per_atom": 6.8, "centre_eV": -0.31, "lower_mark_eV": -0.5, "upper_mark_eV": -0.2}, "Au 5d": {"electrons_per_atom": 9.6, "centre_eV": -5.39, "lower_mark_eV": -6.4, "upper_mark_eV": -4.2}, "Al 3p": {"electrons_per_atom": 2.3, "centre_eV": -3.12, "lower_mark_eV": -6.9, "upper_mark_eV": -0.4}}, "states_at_the_fermi_level_per_eV_per_atom": 0.64, "mean_states_per_eV_per_atom_in_ranges_from_the_fermi_level": {"−1.5 to 0 eV": 1.35, "−0.3 to 0 eV": 2.54, "0 to 0.3 eV": 0.48, "0 to 1.5 eV": 0.37}, "shares_at_the_fermi_level_percent": {"Eu 4f": 34, "Al 3p": 30, "Eu 5d": 20, "Au 5d": 6, "the rest": 10}, "states_at_the_fermi_level_per_eV_per_atom_of_its_element": {"Eu 5d": 0.65, "Eu 4f": 1.1, "Au 5d": 0.091, "Al 3p": 0.48}}, "structure": {"origin_choice": 2, "cell": {"a": 4.432, "c": 10.466}, "sites": [["Eu", "2c", 0.25, 0.25, 0.2488], ["Au", "2a", 0.75, 0.25, 0], ["Au", "2c", 0.25, 0.25, 0.6304], ["Al", "2b", 0.75, 0.25, 0.5], ["Al", "2c", 0.25, 0.25, 0.8721]], "relaxed_in": "r²SCAN", "starting_structure": "a calculated one from the Materials Project"}, "ground_state": {"method": "r²SCAN", "program": "our DFT code", "energy_above_hull_meV_per_atom": 0, "magnetic_order": "antiferromagnetic"}, "notes_on_the_results": {"notes": ["Within 1.5 eV of the Fermi level the density of states, per eV and atom and averaged over about 0.1 eV, is highest (5.23) at −0.30 eV. It stays above half of that from −0.42 to −0.18 eV. Within 1.5 eV of the Fermi level it is lowest (0.27) at +1.15 eV.", "The remaining notes are on the crystal's structure and ground state.", "Spin–orbit coupling takes the ground state's density of states at the Fermi level from 0.64 to 0.86 per eV per atom. So large a change may come from a sharp peak, and is then unreliable."]}, "run_times": {"this_property": ["Our DFT code, r²SCAN single point with density of states (20 atoms, 144 k-points, 847-point k-mesh for the density of states, spin-polarised): 1.8 min on 16 vCPUs (AMD EPYC)."]}}